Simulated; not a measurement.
{"formula": "Nb2O5", "space_group": "P1", "property": "relaxed structure and formation energy", "method": {"name": "r²SCAN", "program": "dft", "known_error": "On oxides and halides in our tests, it missed measured formation enthalpies by 0.07 eV per atom and volumes by 1% on average. Its competing phases and elements may have used any of our builds. Put on one zero, their energies agreed within 0.13 meV per atom in nine of ten, but about one magnetic run in fifty ended in another state."}, "notes": ["The hull is built from a list of measured and predicted phases of these elements, in the same method. Most of those were relaxed by a learned potential and then loosely by DFT, which in a few left the potential's cell as it was.", "In our tests the cohesive energies of 22 transition metals missed by 0.4 eV per atom on average, and a compound carries its elements' errors in proportion.", "A label such as Nb1 counts that element's sites, in the structure's order.", "The formation energy is relative to bcc Nb and O₂ molecules.", "The gap in r²SCAN is typically 20 to 30% too narrow, by our tests."], "structure": {"cell": {"a": 3.809, "b": 14.487, "c": 15.202, "alpha": 104.89, "beta": 97.24, "gamma": 97.51}, "sites": [["Nb", "1a", 0, 0, 0], ["Nb", "1a", 0.008, 0.8072, 0.262], ["Nb", "1a", 0.0754, 0.6235, 0.5349], ["Nb", "1a", 0.1689, 0.0757, 0.2613], ["Nb", "1a", 0.2097, 0.8895, 0.5351], ["Nb", "1a", 0.3432, 0.1587, 0.5313], ["Nb", "1a", 0.423, 0.1159, 0.7341], ["Nb", "1a", 0.5553, 0.3851, 0.7303], ["Nb", "1a", 0.6019, 0.1988, 0.0042], ["Nb", "1a", 0.688, 0.651, 0.7304], ["Nb", "1a", 0.7101, 0.4674, 0.0036], ["Nb", "1a", 0.768, 0.2745, 0.2655], ["Nb", "1a", 0.8255, 0.9214, 0.733], ["Nb", "1a", 0.8357, 0.7285, -0.0005], ["Nb", "1a", 0.928, 0.5461, 0.266], ["Nb", "1a", 0.9405, 0.3532, 0.5325], ["O", "1a", 0.0117, 0.481, 0.5476], ["O", "1a", 0.0267, 0.3696, 0.6881], ["O", "1a", 0.0755, 0.1592, 0.9925], ["O", "1a", 0.0913, 0.0523, 0.1314], ["O", "1a", 0.1092, 0.9524, 0.2643], ["O", "1a", 0.1387, 0.871, 0.4155], ["O", "1a", 0.1511, 0.7612, 0.5462], ["O", "1a", 0.1703, 0.6519, 0.6942], ["O", "1a", 0.2131, 0.4517, 0.9858], ["O", "1a", 0.2555, 0.2392, 0.2746], ["O", "1a", 0.2619, 0.1178, 0.4089], ["O", "1a", 0.3082, 0.0476, 0.5731], ["O", "1a", 0.3274, 0.9517, 0.7067], ["O", "1a", 0.3563, 0.7397, 0.9881], ["O", "1a", 0.4061, 0.5345, 0.2771], ["O", "1a", 0.4386, 0.3228, 0.5587], ["O", "1a", 0.4579, 0.227, 0.6925], ["O", "1a", 0.5049, 0.1567, 0.8565], ["O", "1a", 0.5127, 0.0353, 0.9908], ["O", "1a", 0.5456, 0.8228, 0.2799], ["O", "1a", 0.5936, 0.6226, 0.571], ["O", "1a", 0.614, 0.5133, 0.7192], ["O", "1a", 0.6228, 0.4037, 0.85], ["O", "1a", 0.6622, 0.3221, 1.0011], ["O", "1a", 0.677, 0.2222, 0.134], ["O", "1a", 0.6936, 0.1153, 0.273], ["O", "1a", 0.7388, 0.905, 0.5773], ["O", "1a", 0.7534, 0.7935, 0.7177], ["O", "1a", 0.7692, 0.695, 0.8523], ["O", "1a", 0.7851, 0.5934, 0.9846], ["O", "1a", 0.8139, 0.5069, 0.1333], ["O", "1a", 0.8325, 0.3995, 0.2702], ["O", "1a", 0.8555, 0.3051, 0.4093], ["O", "1a", 0.869, 0.1975, 0.5442], ["O", "1a", 0.8972, 0.0771, 0.7213], ["O", "1a", 0.9118, 0.9694, 0.8561], ["O", "1a", 0.9329, 0.8749, 0.9952], ["O", "1a", 0.9397, 0.7677, 0.1322], ["O", "1a", 0.9814, 0.6812, 0.2809], ["O", "1a", 0.9927, 0.5796, 0.4129]], "relaxed_in": "r²SCAN", "before_relaxation": {"source": "a calculated one from the Materials Project", "space_group": "P1", "cell": {"a": 3.863, "b": 14.711, "c": 15.439, "alpha": 104.89, "beta": 97.18, "gamma": 97.53}, "sites": [["Nb", "1a", 0, 0, 0], ["Nb", "1a", 0.0217, 0.8101, 0.2635], ["Nb", "1a", 0.0788, 0.6262, 0.5362], ["Nb", "1a", 0.1677, 0.0777, 0.2633], ["Nb", "1a", 0.2131, 0.8914, 0.5375], ["Nb", "1a", 0.3461, 0.1606, 0.5332], ["Nb", "1a", 0.4238, 0.1162, 0.7357], ["Nb", "1a", 0.5546, 0.385, 0.7312], ["Nb", "1a", 0.6044, 0.1991, 0.0055], ["Nb", "1a", 0.6908, 0.6497, 0.7323], ["Nb", "1a", 0.7137, 0.4669, 0.0058], ["Nb", "1a", 0.7731, 0.2766, 0.2685], ["Nb", "1a", 0.8259, 0.9215, 0.7342], ["Nb", "1a", 0.8508, 0.7305, 0.0024], ["Nb", "1a", 0.9166, 0.5465, 0.2668], ["Nb", "1a", 0.9428, 0.3544, 0.5341], ["O", "1a", 0.0135, 0.4821, 0.5448], ["O", "1a", 0.0267, 0.3702, 0.6891], ["O", "1a", 0.0774, 0.1586, 0.9944], ["O", "1a", 0.088, 0.0457, 0.1326], ["O", "1a", 0.1091, 0.956, 0.2715], ["O", "1a", 0.1399, 0.8671, 0.417], ["O", "1a", 0.1578, 0.7645, 0.5527], ["O", "1a", 0.1727, 0.6517, 0.6962], ["O", "1a", 0.218, 0.4524, 0.9859], ["O", "1a", 0.2578, 0.2409, 0.2755], ["O", "1a", 0.2657, 0.1222, 0.4106], ["O", "1a", 0.3094, 0.0484, 0.5731], ["O", "1a", 0.328, 0.9524, 0.7082], ["O", "1a", 0.3693, 0.7426, 0.9929], ["O", "1a", 0.3994, 0.534, 0.2752], ["O", "1a", 0.4404, 0.324, 0.5604], ["O", "1a", 0.4594, 0.2284, 0.6958], ["O", "1a", 0.5055, 0.1559, 0.8582], ["O", "1a", 0.5138, 0.0355, 0.9924], ["O", "1a", 0.5503, 0.8235, 0.2829], ["O", "1a", 0.5965, 0.6239, 0.5718], ["O", "1a", 0.6114, 0.5117, 0.7155], ["O", "1a", 0.6267, 0.4098, 0.852], ["O", "1a", 0.6639, 0.3211, 0.998], ["O", "1a", 0.6833, 0.2303, 0.1361], ["O", "1a", 0.6937, 0.1177, 0.2738], ["O", "1a", 0.7414, 0.9065, 0.5794], ["O", "1a", 0.7561, 0.7938, 0.7226], ["O", "1a", 0.7728, 0.6865, 0.8552], ["O", "1a", 0.7985, 0.5978, 0.9973], ["O", "1a", 0.8098, 0.4959, 0.1346], ["O", "1a", 0.839, 0.4034, 0.2802], ["O", "1a", 0.8569, 0.303, 0.4113], ["O", "1a", 0.8721, 0.1989, 0.5477], ["O", "1a", 0.8976, 0.078, 0.7215], ["O", "1a", 0.912, 0.9723, 0.8569], ["O", "1a", 0.9322, 0.8731, 0.9888], ["O", "1a", 0.9552, 0.7814, 0.1345], ["O", "1a", 0.9715, 0.6791, 0.2719], ["O", "1a", 0.9964, 0.5895, 0.4133]]}}, "values": {"formation_energy_eV_per_atom": -2.885, "energy_above_hull_meV_per_atom": 0, "cohesive_energy_eV_per_atom": 6.75, "band_gap_eV": 2.15, "gap_is_direct": false, "least_direct_gap_eV": 2.56, "density_g_per_cm3": 4.46, "volume_Å3_per_atom": 14.15, "magnetic_order": "none", "dimensions_of_bonding": 3, "is_polar": true, "nearest_neighbours_Å": {"Nb–O": 1.75}, "neighbours": {"Nb1, Nb2, Nb3, Nb4, Nb9, Nb10, Nb11 and Nb12": "6 O at 1.77 to 2.32 Å [NbO₆ octahedron, uneven bonds, angles 74 to 106°]", "Nb5 and Nb8": "6 O (5 at 1.75 to 2.18 and 1 at 2.49 Å) [NbO₆ octahedron, uneven bonds, angles 71 to 108°]", "Nb6 and Nb7": "6 O (4 at 1.77 to 1.98 and 2 at 2.28 to 2.35 Å) [NbO₆ octahedron, uneven bonds, angles 73 to 106°]", "Nb13 and Nb16": "6 O (2 at 1.79, 2 at 2.02 and 2 at 2.29 Å, the nearest two 103° apart) [NbO₆ octahedron, uneven bonds, angles 73 to 104°]", "Nb14 and Nb15": "6 O at 1.84 to 2.14 Å [NbO₆ octahedron, uneven bonds, angles 81 to 99°]", "O1, O5, O6, O11, O18, O23, O24, O28, O29, O32, O33, O36, O37 and O40": "2 Nb (1 at 1.75 to 1.79 and 1 at 2.08 to 2.24 Å) (165 to 177° apart)", "O2, O3, O8, O10, O19, O21, O26, O27, O34 and O35": "3 Nb (2 at 1.98 to 2.00 and 1 at 2.29 to 2.32 Å, the nearest two 144 to 149° apart)", "O4, O7, O9, O14, O15, O20, O22, O25, O30, O31, O38 and O39": "2 Nb at 1.84 to 2.01 Å (162 to 179° apart)", "O12 and O17": "3 Nb (1 at 1.87 and 2 at 2.18 to 2.35 Å)", "O13 and O16": "4 Nb (2 at 2.02 and 2 at 2.28 to 2.49 Å, the nearest two 141° apart)"}, "shortest_distances_of_other_pairs_Å": {"Nb–Nb": 3.28}, "lowest_mixture_of_other_formulas": [{"formula": "Nb12O29", "space_group": "C2/m", "share_of_atoms": 0.976, "formation_energy_eV_per_atom": -2.881, "structure_is_from": "the Materials Project"}, {"formula": "O2", "space_group": "C2/m", "share_of_atoms": 0.024, "formation_energy_eV_per_atom": -0.028, "structure_is_from": "the Materials Project"}], "energy_above_that_mixture_meV_per_atom": -71}, "measured": ["Measured on Nb2O5 (amorphous): band gap 3.4 eV.", "Measured on Nb2O5 (orthorhombic, Pbam): band gap 3.5 eV.", "Measured on Nb2O5 (phase not stated): band gap 3.4 eV (n-type).", "Measured on Nb2O5 (phase not stated): band gap 3.4 eV (approximate).", "Measured on Nb2O5 (phase not stated): cohesive energy 6.85 eV per atom (atomization enthalpy at 298 K, from measured heats, thermochemical cycle).", "Measured on Nb2O5 (phase not stated): cohesive energy 6.79 eV per atom.", "Measured on Nb2O5 (phase not stated): density 4.47 g/cm³ (theoretical (fully dense)).", "Measured on Nb2O5 (phase not stated): density 4.6 g/cm³ (given as specific gravity).", "Measured on Nb2O5 (phase not stated): density 4.55 g/cm³.", "Measured on Nb2O5 (phase not stated): formation enthalpy -1903.3 kJ/mol.", "Measured on Nb2O5 (phase not stated): formation enthalpy -1945.4 kJ/mol.", "Measured on Nb2O5 (phase not stated): formation enthalpy -455.2 kcal/mol (298 K, combustion calorimetry).", "Measured on Nb2O5 (C2/c): volume 11.91 Å³/atom (diffraction)."], "notes_on_the_results": {"notes": ["DFT reaches this structure both by itself and after a learned potential has taken the relaxation's first steps. No distortion of lower symmetry was looked for, except any that an order of spins or orbitals brings, so the crystal may be unstable against one.", "Through its 6 O, each Nb shares edges with 0 to 4 Nb, and corners with 4 to 6 Nb (Nb–O–Nb 141 to 179°).", "Another structure of this formula, a measured one (COD 1528678) in space group C2/c, lies 4 meV per atom below the crystal, which counts as a tie, and its volume is about 15% smaller.", "No moments survive from a start with parallel spins.", "The band gap is indirect, from the zone-boundary point k = (0.5, 0, −0.5) to Γ. The least direct gap lies at Γ. Here k is in the reciprocal axes of the conventional cell."]}, "run_times": {"relaxation_and_ground_state": ["The learned potential PET-MAD, first guess at the structure, which DFT may not use (56 atoms): 21 s on 4 vCPUs (Intel Xeon).", "r²SCAN single point, 2 runs (56 atoms, 16 k-points, spin-polarised): 33 to 52 s each on 16 vCPUs (AMD EPYC).", "r²SCAN relaxation, 3 runs (56 atoms): from 29 s (10 k-points, 8 steps) to 64 s (56 k-points, 2 steps) on 16 vCPUs (AMD EPYC), summing to 2.5 min.", "r²SCAN single point with band energies, 3 runs (56 atoms, 16 k-points): from 28 s (bands at 15 k-points) to 1.7 min (bands at 107 k-points) on 16 vCPUs (AMD EPYC), summing to 3.0 min.", "Together these used 1.9 vCPU-hours."]}}